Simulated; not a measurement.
{"formula": "ScGaO3", "space_group": "C2/c", "property": "band gap", "method": {"name": "HSE06, without phonons or spin–orbit coupling, but for the values that name the coupling", "program": "dft"}, "notes": ["Coordinates of k are in the reciprocal axes of the conventional cell."], "caution": "The crystal's structure or ground state is in some doubt; see the notes after the results.", "values": {"band_gap_eV": 5.3, "gap_type": "indirect", "valence_top_at": "zone-boundary point k = (1, 0, 0)", "conduction_bottom_at": "Γ", "least_direct_gap_eV": 5.42, "least_direct_gap_at": "Γ", "band_gap_with_spin_orbit_eV": 5.3}, "structure": {"cell": {"a": 9.753, "b": 9.09, "c": 5.386, "beta": 100.11}, "sites": [["Sc", "4e", 0, 0.0962, 0.25], ["Sc", "4e", 0, 0.7189, 0.25], ["Ga", "8f", 0.1952, 0.4077, 0.3], ["O", "8f", 0.1113, 0.0919, 0.6246], ["O", "8f", 0.1132, 0.2548, 0.1121], ["O", "8f", 0.1381, 0.4243, 0.6118]], "relaxed_in": "r²SCAN", "starting_structure": "a calculated one from the Alexandria database"}, "ground_state": {"method": "r²SCAN", "program": "dft", "energy_above_hull_meV_per_atom": 7, "band_gap_eV": 4.19, "magnetic_order": "none"}, "notes_on_the_results": {"notes": ["Spin–orbit coupling doesn't change the gap in r²SCAN on this structure, and so is taken not to change HSE06's.", "The remaining notes are on the crystal's structure and ground state.", "The crystal lies 7 meV per atom above another structure of this formula, one from the Materials Project in space group P6_3cm."], "on_the_method": {"known_error": "In our tests on crystals other than halides to which it gave 4 to 6 eV, HSE06 missed 14 measured band gaps by 0.4 eV on average, nearly always too narrow, and 28 edges of absorption by as much, either way."}}, "run_times": {"this_property": ["HSE06 single point (20 atoms, 24 k-points): 24 s on 16 vCPUs (AMD EPYC).", "r²SCAN+SOC single point with band energies (20 atoms, 48 k-points, with a search for the band edges): 4.2 min on 16 vCPUs (AMD EPYC).", "Together these used 74 vCPU-minutes.", "Of these, the runs added for a study of the band edges with spin–orbit coupling used 67 vCPU-minutes."]}}